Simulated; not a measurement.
{"formula": "Ca2Mg3Zn3Ge3", "space_group": "P-62m", "property": "optical response and colour of a metal", "method": {"name": "r²SCAN", "program": "dft", "known_error": "In our tests on 21 metals, its reflectance near 633 nm missed the measured one by 4 percentage points in the median, but by 19 to 28 in copper, TiN and AuAl₂, and in an earlier test by 38 in VN."}, "notes": ["The spectrum is that of independent particles, without local fields or spin–orbit coupling. The free electrons' damping isn't calculated, but taken as 0.1 eV. The transitions between bands are smeared by 0.1 eV, and their lifetimes, which would smooth peaks and dips, are left out.", "A reflectance is a flat surface's at normal incidence, and the colour is that of its mirror reflection in daylight. They and ε are means over polarisations. The film is free-standing and has that mean ε, and the sunlight is AM1.5G. The sphere is far smaller than the wavelength, and a value for a range is a mean over photon energy. The dip is the lowest clear local minimum from 390 to 750 nm, and its place is only rough.", "The lowest plasmon is taken as the first energy at which ε₁ rises through zero with an ε₂ under 2, or under 5 if that zero is sharp. The strongest peak of energy loss can lie far higher. Over 8 eV ε₁ often grazes zero, so the plasmon can be many eV wide, and another zero could have counted. Its energy hasn't been tested against measurement."], "structure": {"cell": {"a": 7.903, "c": 4.162}, "sites": [["Ca", "2c", "1/3", "2/3", 0], ["Mg", "3g", 0.2815, 0, 0.5], ["Zn", "3f", 0.807, 0, 0], ["Ge", "3g", 0.6228, 0, 0.5]], "relaxed_in": "r²SCAN", "starting_structure": "a calculated one, made by putting other elements into a structure from the Materials Project or the Crystallography Open Database and relaxing it with the learned potential PET-OMat"}, "values": {"unscreened_plasma_energy_of_free_electrons_eV": 2.77, "least_unscreened_plasma_energy_over_polarisations_eV": 2.14, "polarisation_of_plasmon_and_onset": "along c", "lowest_plasmon_eV": 13.03, "interband_onset_eV": null, "reflectance_percent": {"450 nm": 58, "550 nm": 47, "633 nm": 43, "650 nm": 42}, "permittivity_at_633_nm": {"ε1": 16, "ε2": 13}, "dip_in_reflectance": {"wavelength_nm": 390, "reflectance_percent": 52}, "interband_ε2": {"0.5 eV": 11, "0.75 eV": 22, "1 eV": 19, "1.25 eV": 10, "1.5 eV": 9.4, "2 eV": 14, "3 eV": 20, "5 eV": 5.8}, "colour_CIELAB": {"L*": 75, "a*": 0, "b*": -9, "C*": 9}, "sunlight_absorbed_by_an_opaque_piece_percent": 53, "daylight_through_a_10_nm_film_percent": 22, "width_of_hyperbolic_range_eV": 0.0, "absorption_of_a_small_sphere_in_water_um2_per_um3": {"400 to 700 nm": 8.4, "700 to 1350 nm": 5.3}, "mean_interband_ε2_from_800_to_2500_nm": 15}, "ground_state": {"method": "r²SCAN", "program": "dft", "energy_above_hull_meV_per_atom": 19, "magnetic_order": "none"}, "notes_on_the_results": {"notes": ["The free electrons' plasma energy is 2.77 eV (2.1 across c and 3.7 along c). The plasmon is given for light polarised along c, where the crystal conducts best. That polarisation's ε₁ first rises through zero at 0.84 eV, but with an ε₂ of 14 that is too damped to count as a plasmon. The lowest zero that is sharp, or has little loss, is the plasmon at 13.03 eV.", "Up to 8 eV, the mean ε₂ of the transitions between bands has local peaks of 25 at 0.8 eV and 30 at 2.7 eV. For light polarised along c, the ε₂ of the transitions between bands is already over 1 at 0.3 eV, the lowest energy that is looked at, so no onset is given. A clear window, in which it stays under 1 just above the plasmon, is looked for only where the plasmon lies under 5 eV.", "Between 0.5 and 5 eV, a small sphere of it in water absorbs with its most prominent peak at 1.20 eV, where its cross-section for each volume is 7.6 μm² per μm³ and ε is 1.1 + 9.7i for the polarisation that absorbs most. By 5 eV that cross-section has risen further, to 82. The sphere's plasmon needs ε₁ near −3.5 and a small ε₂.", "From 0.42 eV to 0.83 eV, ε₁ is negative for one polarisation and positive for another, and that is the widest of several such stretches. But to count as hyperbolic it has to be larger in size than ε₂ in both, and no such range is 0.05 eV wide. Within that stretch it comes nearest at 0.55 eV, where ε is 14 + 14i across c and −18 + 18i along c."]}, "run_times": {"this_property": ["r²SCAN single point with independent-particle optics (11 atoms, 396 k-points, 140 bands, k·p interpolation between the k-points): 2.1 min on 4 vCPUs (AMD EPYC)."]}}